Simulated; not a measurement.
{"formula": "MnPd3O6", "space_group": "Cmmm", "property": "relaxed structure and formation energy", "method": {"name": "r²SCAN+U (U = 1.7 eV on Mn)", "program": "dft", "known_error": "On oxides and halides with a U in our tests, it missed measured formation enthalpies by 0.03 eV per atom and volumes by 1% on average. Its competing phases and elements may have used any of our builds. Put on one zero, their energies agreed within 0.13 meV per atom in nine of ten, but about one magnetic run in fifty ended in another state."}, "notes": ["A learned potential took the relaxation's first steps, and DFT finished it. No distortion of lower symmetry was looked for, except any that an order of spins or orbitals brings, so the crystal may be unstable against one.", "The hull is built from a list of measured and predicted phases of these elements, in the same method. Most of those were relaxed by a learned potential and then loosely by DFT, which in a few left the potential's cell as it was.", "The energies of the metals with a U, and of O₂, F₂ and Cl₂, each have a shift that is fitted to measured formation enthalpies.", "A label such as Pd1 counts that element's sites, in the structure's order.", "The formation energy is relative to Mn's fitted energy, fcc Pd (ferromagnetic in r²SCAN, unlike the real metal; the moments lower that metal by about 10 meV per Pd atom) and O₂'s fitted energy.", "Our list of phases has no other structure of this formula, so none was compared.", "Its gap is called direct or indirect in the zone of the magnetic cell, which is twice as large as the crystal's primitive cell and folds its bands.", "In our tests on oxides, the gap in r²SCAN with a U missed measured ones by 0.5 eV on average, and was about as often too wide as too narrow.", "r²SCAN+U can choose the wrong magnetic order, or give one to a crystal that really has none."], "caution": "Some of these results are doubtful; see the notes after them.", "values": {"formation_energy_eV_per_atom": -0.969, "energy_above_hull_meV_per_atom": 13, "band_gap_eV": 0.26, "gap_is_direct": false, "least_direct_gap_eV": 0.38, "density_g_per_cm3": 6.99, "volume_Å3_per_atom": 11.17, "magnetic_order": "antiferromagnetic", "kind_of_order_is_decided_in_this_method": true, "net_moment_μB_per_formula_unit": 0.0, "dimensions_of_bonding": 3, "is_polar": false, "nearest_neighbours_Å": {"Pd–O": 1.96, "Mn–O": 2.19}, "neighbours": {"Mn": "8 O (4 at 2.19 and 4 at 2.44 Å) [distorted MnO₈ cube]", "Pd1": "4 O at 1.96 Å [PdO₄ square, angles 81 to 99°]", "Pd2": "6 O (4 at 2.01 and 2 at 2.03 Å) [PdO₆ octahedron, angles 78 to 102°]", "O1": "2 Pd at 2.03 Å and 2 Mn at 2.19 Å", "O2": "3 Pd (1 at 1.96 and 2 at 2.01 Å) and 1 Mn at 2.44 Å"}, "shortest_distances_of_other_pairs_Å": {"Mn–Mn": 3.12, "Pd–Pd": 3.12, "Mn–Pd": 3.45}, "lowest_mixture_of_other_formulas": [{"formula": "Pd2O3", "space_group": "Cmmm", "share_of_atoms": 0.5, "formation_energy_eV_per_atom": -0.599, "structure_is_from": "OQMD"}, {"formula": "MnO2", "space_group": "P4_2/mnm", "share_of_atoms": 0.3, "formation_energy_eV_per_atom": -1.836, "structure_is_from": "the Materials Project"}, {"formula": "PdO", "space_group": "P4_2/mmc", "share_of_atoms": 0.2, "formation_energy_eV_per_atom": -0.66, "structure_is_from": "the Materials Project"}], "energy_above_that_mixture_meV_per_atom": 13}, "structure": {"cell": {"a": 7.15, "b": 9.997, "c": 3.125}, "sites": [["Mn", "2a", 0, 0, 0], ["Pd", "2b", 0.5, 0, 0], ["Pd", "4f", 0.25, 0.25, 0.5], ["O", "4j", 0, 0.1528, 0.5], ["O", "8p", 0.2088, 0.3732, 0]], "relaxed_in": "r²SCAN+U (U = 1.7 eV on Mn)", "before_relaxation": {"source": "a calculated one, made by putting other elements into a structure from the Materials Project or the Crystallography Open Database and relaxing it with the learned potential PET-OMat", "space_group": "Cmmm", "cell": {"a": 7.173, "b": 10.063, "c": 3.186}, "sites": [["Mn", "2a", 0, 0, 0], ["Pd", "2b", 0.5, 0, 0], ["Pd", "4f", 0.25, 0.25, 0.5], ["O", "4j", 0, 0.1505, 0.5], ["O", "8p", 0.2087, 0.3728, 0]]}}, "notes_on_the_results": {"notes": ["Through its 8 O, Mn shares edges with 2 Mn and 10 Pd. Through its 4 O, Pd1 shares edges with 2 Mn, and corners with 8 Pd (Pd–O–Pd 121°). Through its 6 O, Pd2 shares edges with 4 Mn and 2 Pd, and corners with 6 Pd (Pd–O–Pd 121 to 123°).", "The relaxed crystal is itself among the listed phases, one built by analogy with a form of MnPt₃O₆.", "Occupations of the d shells' natural orbitals, out of 1 for each spin, with U = 1.7 eV on Mn: Mn, majority 0.99 × 2, 0.98 × 2, 0.94 and minority 0.11, 0.06, 0.04, 0.03, 0.02.", "The electrons with a U may settle in several states, and this is the lowest that a search found in this cell."]}, "run_times": {"relaxation_and_ground_state": ["r²SCAN+U single point, 10 runs (spin-polarised): from 10 s (10 atoms, 105 k-points) to 18 s (10 atoms, 384 k-points, light settings) on 4 vCPUs (AMD EPYC), summing to 2.2 min.", "r²SCAN+U single point, 11 runs (spin-polarised): from 9 s (20 atoms, 128 k-points, light settings) to 29 s (20 atoms, 384 k-points) on 16 vCPUs (AMD EPYC), summing to 3.0 min.", "r²SCAN+U search for the lowest filling of the orbitals, 2 runs (spin-polarised, light settings): 9 s (10 atoms, 45 k-points) and 14 s (20 atoms, 16 k-points) on 4 vCPUs (AMD EPYC).", "r²SCAN+U relaxation, 2 runs (spin-polarised): 12 s (10 atoms, 336 k-points, 5 steps) and 19 s (20 atoms, 75 k-points, 6 steps) on 16 vCPUs (AMD EPYC).", "r²SCAN+U single point with band energies, 2 runs (20 atoms, 384 k-points, spin-polarised): 23 s (bands at 11 k-points) and 35 s (bands at 102 k-points) on 16 vCPUs (AMD EPYC).", "Together these used 81 vCPU-minutes."]}}